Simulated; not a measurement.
{"material": "ZnPS₃ on GaS", "family": "stacked monolayers of unlike semiconductors", "design": {"first": "GaS", "second": "ZnPS3"}, "what": "The band offsets of one monolayer on another. The barrier for an electron is the second sheet's conduction edge less the first's, and for a hole the first's valence edge less the second's. Where a sheet's two faces are of different elements, the one named last faces the other sheet. A polar sheet's free structure may be given either way up. No sheet's stability was tested. Structures are Cartesian, in Å.", "method": "The programs are VASP 6.6.1 (our patched build r9) and our DFT code, both without spin polarisation. Each free sheet is relaxed in r²SCAN+rVV10 in VASP, within its structure type, after a rough relaxation in PBEsol. Its band edges against the vacuum are from HSE06 in VASP, plus a shift by spin–orbit coupling. Its r²SCAN edges, which are given for comparison, are also VASP's, without the coupling. For GaS, the spin–orbit shift is from r²SCAN in VASP. For ZnPS₃, the spin–orbit shift is from r²SCAN in VASP. A slightly strained common cell gives the spacing, the binding and the dipole that joining makes, which is added to the offsets. The stack is relaxed in r²SCAN+rVV10 in VASP, with no dipole correction, and then in our DFT code, with a dipole correction, to forces of 0.03 eV/Å. Its binding and dipole are from single points in r²SCAN+rVV10 in our DFT code, with a dipole correction and without spin–orbit coupling. The common cell stands for a twisted or incommensurate stack, on which the spacing and binding depend. The sheets' mixing of states and screening of each other are left out, as are excitons, and an alloy is one ordered cell. The check against measurements used only VASP, with spin–orbit shifts from r²SCAN, so the steps in our DFT code are untested against measurement.", "check_against_measurements": {"summary": "No barrier for electrons was scored against a measurement in this family. Five between dichalcogenides of Mo, W or Pt were missed by 0.07 eV on average (Baranowski 2017, Li 2021, Catanzaro 2023, Zhao 2024, Zhang 2025). The one that was found for another sheet, from MoS₂ into BN, is converted from two measurements for holes that disagree (Xing 2020, Huberich 2026), and the calculation is 1.3 eV under their mean. The barrier for holes failed its check, mostly through doubtful measurements that it missed by up to 2.8 eV, as from WSe₂ into SnS₂ (Zribi 2019). It was 0.4 to 0.5 eV too small into BN from three dichalcogenides (Ulstrup 2019, Sushko 2020, Magorrian 2022), and 0.4 too large from MoSe₂ into PbI₂ (Xiao 2020). From WS₂ into GaS it is 0.97 eV, against 0.58 for stoichiometric GaS and 0.92 for a sulphur-poor film (Lu 2021). The least change below is a guess from those misses. No binding energy was checked.", "properties": {"barrier for electrons": {"bar": "unchecked", "least_change_taken_as_resolved": "0.6 eV"}}, "failed": {"barrier for holes": "an error in a change of 1.12 eV, against a bar of 0.35 and 1.07 for predicting no change, mostly through three doubtful measurements among nine"}}, "caution": "Some of these results are doubtful; see the notes after them.", "first": {"name": "GaS", "formula": "GaS", "structure_type": "like GaSe, with pairs of bonded cations", "edges_against_the_facing_vacuum_eV": {"r2SCAN": {"valence": -6.477, "conduction": -3.628}, "HSE06": {"valence": -6.811, "conduction": -3.51}, "HSE06_with_spin_orbit_shift": {"valence": -6.807, "conduction": -3.509}}, "edges_in_this_cell's_zone": ["0.34 Å⁻¹ from Γ", "M"], "gap_eV": 3.297, "least_direct_gap_eV": 3.82, "vacuum_rise_from_far_to_facing_side_eV": 0.0, "before_relaxing": {"symbols": ["S", "Ga", "Ga", "S"], "cell": [[3.4958, 0.0, 0.0], [-1.7479, 3.027452, 0.0], [0.0, 0.0, 18.517846]], "positions": [[0.0, 2.018301, 7.0], [0.0, 0.0, 8.038923], [0.0, 0.0, 10.478923], [0.0, 2.018301, 11.517846]]}, "relaxed": {"symbols": ["S", "Ga", "Ga", "S"], "cell": [[3.574396, 0.0, 0.0], [-1.787198, 3.095518, 0.0], [0.0, 0.0, 18.595889]], "positions": [[-0.0, 2.063679, 7.0], [-0.0, 0.0, 8.078039], [-0.0, 0.0, 10.51785], [-0.0, 2.063679, 11.595889]]}}, "second": {"name": "ZnPS3", "formula": "ZnPS3", "structure_type": "a honeycomb of cations around pairs of P, like FePS₃", "edges_against_the_facing_vacuum_eV": {"r2SCAN": {"valence": -6.322, "conduction": -3.535}, "HSE06": {"valence": -6.744, "conduction": -3.314}, "HSE06_with_spin_orbit_shift": {"valence": -6.748, "conduction": -3.318}}, "edges_in_this_cell's_zone": ["K", "Γ"], "gap_eV": 3.43, "least_direct_gap_eV": 3.683, "vacuum_rise_from_far_to_facing_side_eV": 0.0, "before_relaxing": {"symbols": ["Zn", "P", "S", "Zn", "P", "S", "S", "S", "S", "S"], "cell": [[6.01046, -0.0, 0.0], [-3.00523, 5.205211, 0.0], [0.0, 0.0, 17.233791]], "positions": [[-0.002636, 3.471663, 8.616895], [-0.002636, 0.001522, 7.511393], [1.977072, 0.001522, 7.0], [3.002595, 1.736592, 8.616895], [3.002595, 5.206733, 9.722397], [3.992448, 3.492256, 10.233791], [0.987218, 1.715998, 10.233791], [1.022887, 5.206733, 10.233791], [2.012741, 3.492256, 7.0], [-0.992489, 1.715998, 7.0]]}, "relaxed": {"symbols": ["Zn", "P", "S", "Zn", "P", "S", "S", "S", "S", "S"], "cell": [[5.941912, 0.0, 0.0], [-2.970956, 5.145847, 0.0], [0.0, 0.0, 17.199653]], "positions": [[-0.002606, 3.432069, 8.599826], [5.939306, 0.001505, 7.505527], [1.957733, 0.001505, 6.999999], [2.96835, 1.716787, 8.599826], [5.939306, 0.001505, 9.694125], [3.948519, 3.449649, 10.199653], [0.977563, 1.699208, 10.199653], [3.978968, 0.001505, 10.199653], [1.988181, 3.449649, 6.999999], [4.959137, 1.699208, 6.999999]]}}, "alignment": "type II, with electrons in GaS and holes in ZnPS₃, 3.26 eV apart", "barriers_from_first_into_second_eV": {"electron": 0.173, "hole": -0.04}, "stack": {"principal_strains": [[0.0045, 0.0045], [-0.0045, -0.0045]], "spacing_A": 3.463, "rigid_binding_meV_per_A2": 12.82, "rise_of_second_sheet_by_the_dipole_eV": -0.018, "before_relaxing": {"symbols": ["S", "Ga", "Ga", "S", "S", "Ga", "Ga", "S", "S", "Ga", "Ga", "S", "S", "Ga", "Ga", "S", "S", "Ga", "Ga", "S", "S", "Ga", "Ga", "S", "S", "Ga", "Ga", "S", "S", "Ga", "Ga", "S", "S", "Ga", "Ga", "S", "S", "Ga", "Ga", "S", "S", "Ga", "Ga", "S", "S", "Ga", "Ga", "S", "S", "Ga", "Ga", "S", "S", "Ga", "Ga", "S", "S", "Ga", "Ga", "S", "S", "Ga", "Ga", "S", "S", "Ga", "Ga", "S", "S", "Ga", "Ga", "S", "S", "Ga", "Ga", "S", "Zn", "P", "S", "Zn", "P", "S", "S", "S", "S", "S", "Zn", "P", "S", "Zn", "P", "S", "S", "S", "S", "S", "Zn", "P", "S", "Zn", "P", "S", "S", "S", "S", "S", "Zn", "P", "S", "Zn", "P", "S", "S", "S", "S", "S", "Zn", "P", "S", "Zn", "P", "S", "S", "S", "S", "S", "Zn", "P", "S", "Zn", "P", "S", "S", "S", "S", "S", "Zn", "P", "S", "Zn", "P", "S", "S", "S", "S", "S"], "cell": [[15.650784, 0.0, 0.0], [-7.825392, 13.553976, 0.0], [0.0, 0.0, 25.197543]], "positions": [[10.296568, 1.188945, 7.0], [12.355883, 1.426734, 8.078039], [12.355883, 1.426734, 10.51785], [10.296568, 1.188945, 11.595889], [9.884706, 4.755781, 7.0], [11.94402, 4.99357, 8.078039], [11.94402, 4.99357, 10.51785], [9.884706, 4.755781, 11.595889], [7.001666, 2.61568, 7.0], [9.060981, 2.853469, 8.078039], [9.060981, 2.853469, 10.51785], [7.001666, 2.61568, 11.595889], [4.118627, 0.475578, 7.0], [6.177941, 0.713367, 8.078039], [6.177941, 0.713367, 10.51785], [4.118627, 0.475578, 11.595889], [6.589804, 6.182516, 7.0], [8.649118, 6.420305, 8.078039], [8.649118, 6.420305, 10.51785], [6.589804, 6.182516, 11.595889], [3.706765, 4.042414, 7.0], [5.766079, 4.280203, 8.078039], [5.766079, 4.280203, 10.51785], [3.706765, 4.042414, 11.595889], [0.823725, 1.902312, 7.0], [2.883039, 2.140102, 8.078039], [2.883039, 2.140102, 10.51785], [0.823725, 1.902312, 11.595889], [5.766079, 13.316187, 7.0], [0.0, 0.0, 8.078039], [0.0, 0.0, 10.51785], [5.766079, 13.316187, 11.595889], [6.177941, 9.749351, 7.0], [8.237255, 9.987141, 8.078039], [8.237255, 9.987141, 10.51785], [6.177941, 9.749351, 11.595889], [3.294902, 7.60925, 7.0], [5.354216, 7.847039, 8.078039], [5.354216, 7.847039, 10.51785], [3.294902, 7.60925, 11.595889], [0.411863, 5.469148, 7.0], [2.471177, 5.706937, 8.078039], [2.471177, 5.706937, 10.51785], [0.411863, 5.469148, 11.595889], [13.179608, 3.329047, 7.0], [-0.411863, 3.566836, 8.078039], [-0.411863, 3.566836, 10.51785], [13.179608, 3.329047, 11.595889], [2.883039, 11.176086, 7.0], [4.942353, 11.413875, 8.078039], [4.942353, 11.413875, 10.51785], [2.883039, 11.176086, 11.595889], [-0.0, 9.035984, 7.0], [2.059314, 9.273773, 8.078039], [2.059314, 9.273773, 10.51785], [-0.0, 9.035984, 11.595889], [-2.883039, 6.895883, 7.0], [-0.823725, 7.133672, 8.078039], [-0.823725, 7.133672, 10.51785], [-2.883039, 6.895883, 11.595889], [-0.411863, 12.60282, 7.0], [1.647451, 12.840609, 8.078039], [1.647451, 12.840609, 10.51785], [-0.411863, 12.60282, 11.595889], [-3.294902, 10.462719, 7.0], [-1.235588, 10.700508, 8.078039], [-1.235588, 10.700508, 10.51785], [-3.294902, 10.462719, 11.595889], [9.472843, 8.322617, 7.0], [-4.118627, 8.560406, 8.078039], [-4.118627, 8.560406, 10.51785], [9.472843, 8.322617, 11.595889], [-6.589804, 11.889453, 7.0], [-4.53049, 12.127242, 8.078039], [-4.53049, 12.127242, 10.51785], [-6.589804, 11.889453, 11.595889], [9.254286, 1.458024, 16.597716], [7.01846, 7.912298, 17.692015], [10.014837, 5.317359, 18.197543], [8.136373, 4.685161, 16.597716], [7.01846, 7.912298, 15.503417], [6.269365, 4.019889, 14.997889], [9.646019, 3.400921, 14.997889], [8.493734, 6.634673, 14.997889], [7.74464, 2.742264, 18.197543], [6.649641, 5.99586, 18.197543], [4.782634, 5.330589, 16.597716], [2.546807, 11.784863, 17.692015], [5.543185, 9.189924, 18.197543], [3.66472, 8.557726, 16.597716], [2.546807, 11.784863, 15.503417], [1.797713, 7.892454, 14.997889], [5.174366, 7.273486, 14.997889], [4.022081, 10.507238, 14.997889], [3.272987, 6.614829, 18.197543], [2.177988, 9.868425, 18.197543], [-4.160672, 13.075718, 16.597716], [1.428894, 5.976016, 17.692015], [4.425271, 3.381077, 18.197543], [2.546807, 2.748879, 16.597716], [1.428894, 5.976016, 15.503417], [0.679799, 2.083607, 14.997889], [4.056453, 1.464638, 14.997889], [2.904168, 4.698391, 14.997889], [2.155074, 0.805982, 18.197543], [1.060075, 4.059578, 18.197543], [0.310981, 9.203154, 16.597716], [5.900546, 2.103451, 17.692015], [1.071532, 13.062489, 18.197543], [-0.806932, 12.430291, 16.597716], [5.900546, 2.103451, 15.503417], [-2.67394, 11.765019, 14.997889], [0.702714, 11.14605, 14.997889], [7.375821, 0.825826, 14.997889], [-1.198666, 10.487394, 18.197543], [5.531727, 0.187013, 18.197543], [-0.806932, 3.394307, 16.597716], [-3.042759, 9.848581, 17.692015], [-0.046381, 7.253642, 18.197543], [-1.924846, 6.621444, 16.597716], [-3.042759, 9.848581, 15.503417], [11.858931, 5.956172, 14.997889], [-0.4152, 5.337203, 14.997889], [-1.567485, 8.570956, 14.997889], [13.334205, 4.678546, 18.197543], [-3.411578, 7.932143, 18.197543], [5.900547, 11.139436, 16.597716], [11.490112, 4.039734, 17.692015], [14.48649, 1.444795, 18.197543], [12.608025, 0.812597, 16.597716], [11.490112, 4.039734, 15.503417], [2.915626, 13.701301, 14.997889], [6.29228, 13.082333, 14.997889], [12.965387, 2.762109, 14.997889], [4.3909, 12.423676, 18.197543], [11.121293, 2.123296, 18.197543], [10.3722, 7.266871, 16.597716], [8.136373, 13.721145, 17.692015], [-4.518034, 11.126206, 18.197543], [9.254286, 10.494008, 16.597716], [8.136373, 13.721145, 15.503417], [7.387279, 9.828736, 14.997889], [-4.886852, 9.209768, 14.997889], [-6.039137, 12.44352, 14.997889], [8.862553, 8.551111, 18.197543], [7.767554, 11.804707, 18.197543]]}, "relaxed": {"symbols": ["S", "Ga", "Ga", "S", "S", "Ga", "Ga", "S", "S", "Ga", "Ga", "S", "S", "Ga", "Ga", "S", "S", "Ga", "Ga", "S", "S", "Ga", "Ga", "S", "S", "Ga", "Ga", "S", "S", "Ga", "Ga", "S", "S", "Ga", "Ga", "S", "S", "Ga", "Ga", "S", "S", "Ga", "Ga", "S", "S", "Ga", "Ga", "S", "S", "Ga", "Ga", "S", "S", "Ga", "Ga", "S", "S", "Ga", "Ga", "S", "S", "Ga", "Ga", "S", "S", "Ga", "Ga", "S", "S", "Ga", "Ga", "S", "S", "Ga", "Ga", "S", "Zn", "P", "S", "Zn", "P", "S", "S", "S", "S", "S", "Zn", "P", "S", "Zn", "P", "S", "S", "S", "S", "S", "Zn", "P", "S", "Zn", "P", "S", "S", "S", "S", "S", "Zn", "P", "S", "Zn", "P", "S", "S", "S", "S", "S", "Zn", "P", "S", "Zn", "P", "S", "S", "S", "S", "S", "Zn", "P", "S", "Zn", "P", "S", "S", "S", "S", "S", "Zn", "P", "S", "Zn", "P", "S", "S", "S", "S", "S"], "cell": [[15.650784, 0.0, 0.0], [-7.825392, 13.553976, 0.0], [0.0, 0.0, 25.381637]], "positions": [[10.294522, 1.207148, 7.070588], [12.357373, 1.447664, 8.128771], [12.355444, 1.453972, 10.564402], [10.301573, 1.218918, 11.643036], [9.887713, 4.774567, 7.068838], [11.947883, 5.014646, 8.134046], [11.94957, 5.021986, 10.570851], [9.894258, 4.781249, 11.648479], [7.006168, 2.62905, 7.071786], [9.063838, 2.874493, 8.140397], [9.066789, 2.879527, 10.579147], [7.008207, 2.628101, 11.648071], [4.125779, 0.483685, 7.069385], [6.182809, 0.727101, 8.141849], [6.184357, 0.723346, 10.58], [4.120366, 0.478746, 11.63712], [6.594784, 6.198401, 7.069976], [8.652209, 6.436441, 8.141261], [8.650895, 6.438481, 10.580391], [6.594828, 6.194835, 11.651869], [3.716292, 4.057521, 7.066172], [5.773919, 4.295591, 8.138633], [5.777213, 4.292371, 10.576907], [3.719672, 4.045322, 11.637262], [0.830195, 1.918051, 7.059724], [2.890678, 2.152647, 8.128284], [2.895042, 2.147306, 10.563972], [0.830208, 1.911293, 11.618024], [5.763412, 13.331698, 7.062497], [0.001661, 0.013625, 8.120821], [-0.002297, 0.011975, 10.555013], [5.763441, 13.341472, 11.625144], [6.177444, 9.764043, 7.069835], [8.237182, 9.998922, 8.13607], [8.23008, 9.995708, 10.573622], [6.169843, 9.765398, 11.643034], [3.299715, 7.629301, 7.073102], [5.359018, 7.860777, 8.140862], [5.357691, 7.857722, 10.579236], [3.304747, 7.619758, 11.653152], [0.421125, 5.491313, 7.069779], [2.482807, 5.722488, 8.135751], [2.49088, 5.719472, 10.572698], [0.432159, 5.483065, 11.634519], [13.183783, 3.350452, 7.06391], [-0.404126, 3.585013, 8.126492], [-0.399831, 3.586034, 10.562083], [13.190235, 3.356488, 11.625469], [2.88065, 11.193178, 7.077577], [4.942562, 11.430273, 8.136764], [4.93822, 11.432321, 10.574141], [2.881512, 11.201785, 11.649367], [0.00689, 9.054707, 7.081396], [2.065441, 9.289889, 8.150564], [2.065176, 9.287775, 10.590701], [0.009762, 9.051367, 11.66213], [-2.874323, 6.916381, 7.072236], [-0.816117, 7.151365, 8.144862], [-0.812785, 7.154719, 10.583686], [-2.872763, 6.915519, 11.6493], [-0.409117, 12.614752, 7.077329], [1.648158, 12.860555, 8.145356], [1.645028, 12.866049, 10.584078], [-0.409899, 12.619365, 11.659898], [-3.28689, 10.473778, 7.078202], [-1.230625, 10.715227, 8.152684], [-1.228704, 10.714177, 10.592929], [-3.296231, 10.470546, 11.650173], [9.477134, 8.336456, 7.070811], [-4.116583, 8.573451, 8.143963], [-4.119975, 8.571459, 10.58251], [9.468358, 8.338998, 11.650837], [-6.585691, 11.898527, 7.06455], [-4.528468, 12.136837, 8.137893], [-4.533024, 12.132729, 10.575547], [-6.600407, 11.900816, 11.631511], [9.254805, 1.42677, 16.690556], [7.018803, 7.890266, 17.771788], [9.989013, 5.317049, 18.292484], [8.130549, 4.666438, 16.680269], [7.022286, 7.901203, 15.575822], [6.253336, 4.027608, 15.083967], [9.63241, 3.351145, 15.103622], [8.502364, 6.608305, 15.065227], [7.757273, 2.730074, 18.290397], [6.638105, 5.96522, 18.273851], [4.76524, 5.321531, 16.675852], [2.537277, 11.757623, 17.779719], [5.5366, 9.171953, 18.291261], [3.657263, 8.544681, 16.677011], [2.556701, 11.758304, 15.584727], [1.769748, 7.878399, 15.089099], [5.16307, 7.268541, 15.063249], [4.051943, 10.474715, 15.098677], [3.2853, 6.615084, 18.289477], [2.1655, 9.833505, 18.287636], [-4.159506, 13.078474, 16.744102], [1.420341, 5.973616, 17.814216], [4.426181, 3.382277, 18.31451], [2.544623, 2.733183, 16.774408], [1.401695, 5.955295, 15.620179], [0.670658, 2.093255, 15.204471], [4.019587, 1.46587, 15.125455], [2.880624, 4.671669, 15.109038], [2.167192, 0.791731, 18.388923], [1.061507, 4.05239, 18.356519], [0.298895, 9.184506, 16.677407], [5.902067, 2.093219, 17.790012], [1.04843, 13.044957, 18.272057], [-0.810943, 12.409107, 16.656746], [5.886466, 2.097435, 15.594893], [-2.676126, 11.776882, 15.085296], [0.704107, 11.118616, 15.060814], [7.366654, 0.811185, 15.071248], [-1.188039, 10.47417, 18.274931], [5.538083, 0.1635, 18.297025], [-0.82265, 3.36885, 16.801587], [-3.041534, 9.831494, 17.767859], [-0.061106, 7.258771, 18.318762], [-1.927273, 6.609621, 16.704234], [-3.046919, 9.840954, 15.572422], [11.856095, 5.918978, 15.085233], [-0.460606, 5.299205, 15.149417], [-1.569739, 8.548175, 15.067549], [-2.331463, 4.673943, 18.336069], [-3.419218, 7.902302, 18.270108], [5.913717, 11.119826, 16.734936], [11.470705, 4.020719, 17.81616], [14.470965, 1.421453, 18.394491], [12.597648, 0.793468, 16.76891], [11.485525, 3.999427, 15.621817], [10.761499, 0.13095, 15.094595], [6.295164, 13.060912, 15.172121], [12.975625, 2.703528, 15.162575], [4.383778, 12.400147, 18.320088], [11.096058, 2.097882, 18.338394], [10.369709, 7.247527, 16.65919], [0.312913, 0.144656, 17.886758], [-4.521462, 11.107393, 18.30425], [9.254467, 10.472853, 16.722806], [0.314805, 0.159035, 15.69455], [7.410729, 9.83546, 15.101256], [-4.902111, 9.201109, 15.068678], [-6.018014, 12.444627, 15.169071], [8.874901, 8.521704, 18.287531], [7.769568, 11.76327, 18.364363]]}}, "notes_on_the_results": {"warnings": ["One barrier is too near zero for this method to settle the type of alignment."]}, "run_times": ["relaxation in r²SCAN+rVV10, in our DFT code (146 atoms): 79 s on 32 vCPUs (AMD EPYC).", "single point in r²SCAN+rVV10, in our DFT code (146 atoms): 57 s on 32 vCPUs (Intel Xeon).", "single point in r²SCAN+rVV10, in our DFT code, 2 runs (70 to 76 atoms): 49 to 52 s each on 16 vCPUs (AMD EPYC, Intel Xeon)."]}